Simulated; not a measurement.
{"material": "amorphous SiO₂/largely crystalline HfO₂ with an oxide layer of 75% Ca and 25% W", "family": "dipole layers between amorphous silica and largely crystalline hafnia", "design": {"dopant": "W", "codopant": "Ca", "share": 75}, "added_cations_1e14_per_cm2": {"Ca": 5.44, "W": 1.81}, "method": "Learned potentials made this structure. NEP89 quenched the two films, and PET-MAD relaxed them, and then, with every mass set to 25 u, melted the middle of the stack at 5000 K, held it at 3200 K for 4.5 ps, cooled it to 1400 K in 9 ps and then to 100 K, and relaxed it. r²SCAN at 500 eV (PAW, Γ point, dipole correction) then relaxed it for up to 12 steps, towards 0.12 eV/Å. Atoms tagged 0 stayed where the potentials put them, and those tagged 2 moved as one body. The undoped stacks' and crystalline oxides' values were calculated beforehand in the DFT code, with the same PAW files. A threshold shift is the vacuum step of a blank, which is the same stack with a layer of HfO₂, less this stack's.", "check_against_measurements": "This method missed its check: for six elements, differences between mean shifts were 0.32 V off, where 0.25 was allowed and predicting no change gives 0.44. That supports a large change's direction, and not its size. The other quantities are unchecked. No measured shift was compared for Ca. No measured shift was compared for W.", "limits": "There is no silicon channel, gate metal or fixed charge, and the layer was put at the interface by hand. The potentials have no explicit long-range electrostatics. PET-MAD's energies favour large dipoles more than r²SCAN's do, so it probably exaggerates differences between layers. The slab's free faces can set its gap. The melt's height is fixed by an assumed volume for each oxide, which the added thickness mostly repeats.", "note": "This is one small glass. Its step scatters from glass to glass by 0.6 to 1.2 V, depending on the layer, so only the mean of many is a prediction. A state's shares are as the DFT code divides it among the atoms, and another division would give other shares.", "zero_of_the_shifts": "The blank only adds HfO₂ to HfO₂, which should shift nothing, yet its vacuum step lies 0.26 ± 0.05 V from that of the stack with no layer, for an unknown cause. So the zero of these shifts is unsure by about that much, and those from the blank were mostly more negative than the measured ones.", "threshold_shift_of_all_cells_V": {"mean": -0.67, "standard_error": 0.084, "cells": 128, "mean_from_the_stack_with_no_layer": -0.406}, "r2SCAN": {"vacuum_step_hafnia_less_silica_eV": -0.932, "slab_gap_eV": 2.78, "highest_filled_state_shares": {"Si": 0.0, "O": 0.95, "Hf": 0.05, "Ca": 0.0, "W": 0.0}, "lowest_empty_state_shares": {"Si": 0.01, "O": 0.38, "Hf": 0.05, "Ca": 0.0, "W": 0.56}, "threshold_shift_V": -1.089, "largest_force_left_eV_per_angstrom": 0.065, "dopants": {"Ca": {"effective_coordination_number": 4.48, "oxygen_bond_angstrom": 2.325, "share_of_its_oxygens_on_Si": 0.3, "share_of_its_oxygens_on_Hf": 0.74}, "W": {"effective_coordination_number": 4.34, "oxygen_bond_angstrom": 1.82, "share_of_its_oxygens_on_Si": 0.11, "share_of_its_oxygens_on_Hf": 0.67}}, "Si_O_Si_bridges": 44, "oxygens_on_one_Si": 8, "O_O_bonds": 0}, "structure_from_the_learned_potentials": {"cell_angstrom": [10.5, 10.5, 29.0], "elements": "Si O O Si O O Si O O O O O O O O O O O Si Si O Si O O O O Si Si O O Si O O Si Si O Si O Si Si O O O O Si Si O O O O O O O Si Si O O O Si Si Si O O Si O O O Si O O O Si O Hf Hf O Hf O O O Hf O O Hf O O O O O O Hf Hf Hf O O O O Hf O Hf Hf O O Hf Hf O O Hf O Hf Hf O Hf O Hf O Hf O O O O O Hf O O Hf O O O Hf O O O O O O O O O O O Hf O Hf O Ca O O O O Ca Ca O Ca O O Ca O W W O O O Ca", "tags": "11011001011100100110111101100100010001010000011110010010001101101000101011122212211221222112121122221112122112222112111122112212112121122122111211111111111111111111", "positions_angstrom": [[3.893, 9.818, 11.407], [3.447, 6.56, 9.823], [6.627, 9.704, 5.323], [9.133, 1.913, 11.543], [9.775, 5.499, 13.829], [6.718, 4.893, 7.516], [4.509, 2.993, 8.23], [5.868, 2.947, 9.118], [7.6, 8.615, 7.614], [10.411, 0.982, 12.096], [6.989, 6.164, 12.212], [6.663, 9.723, 9.902], [5.556, 5.339, 5.179], [1.045, 4.351, 5.84], [3.902, 9.805, 9.789], [8.348, 3.036, 8.18], [1.243, 9.675, 5.454], [7.482, 4.649, 10.149], [0.474, 6.163, 10.777], [0.204, 8.68, 6.23], [3.757, 8.245, 11.851], [6.848, 10.27, 11.451], [2.601, 0.143, 12.004], [0.686, 7.398, 9.772], [4.457, 6.346, 7.299], [7.715, 1.161, 11.329], [3.29, 6.723, 11.441], [7.862, 9.688, 6.399], [9.864, 2.401, 6.143], [1.658, 6.504, 11.89], [4.021, 10.445, 8.339], [7.293, 3.114, 5.731], [2.915, 6.08, 5.206], [0.68, 3.136, 9.771], [3.371, 5.82, 8.362], [4.822, 3.277, 6.65], [7.117, 3.914, 8.76], [9.124, 9.094, 9.787], [1.555, 5.878, 6.096], [7.838, 6.093, 10.87], [3.652, 4.265, 8.779], [3.831, 10.454, 5.219], [1.917, 5.953, 7.677], [3.85, 1.557, 8.429], [6.113, 4.17, 6.178], [1.282, 0.709, 11.22], [7.381, 7.156, 9.744], [9.427, 6.194, 11.191], [5.259, 0.052, 11.898], [1.891, 1.73, 6.072], [5.171, 9.845, 7.358], [1.724, 2.136, 10.541], [8.015, 0.734, 6.888], [0.844, 2.901, 6.576], [9.879, 6.59, 15.005], [9.223, 9.119, 5.721], [2.683, 10.059, 7.504], [0.941, 3.118, 8.19], [0.164, 8.877, 9.409], [7.667, 8.654, 9.233], [2.395, 0.167, 6.017], [3.961, 5.642, 12.428], [7.536, 9.27, 12.442], [8.362, 2.306, 6.709], [0.983, 10.066, 10.113], [4.749, 7.971, 5.3], [0.517, 7.113, 5.838], [4.431, 6.442, 5.685], [0.841, 4.68, 10.245], [0.293, 8.938, 7.837], [9.744, 2.509, 10.158], [5.069, 9.499, 5.758], [0.861, 10.465, 15.189], [5.886, 2.122, 19.678], [7.076, 5.53, 16.327], [3.746, 9.111, 22.001], [4.863, 7.363, 22.29], [6.228, 0.36, 23.762], [10.366, 7.101, 20.241], [3.744, 5.616, 22.002], [4.861, 0.362, 22.288], [8.388, 6.944, 15.576], [8.784, 3.192, 12.447], [7.526, 9.105, 23.391], [3.746, 2.114, 22.0], [7.257, 0.453, 19.59], [8.996, 5.609, 22.002], [6.272, 2.106, 21.804], [8.67, 0.356, 23.813], [7.517, 3.098, 19.104], [8.817, 3.732, 14.342], [2.278, 9.11, 23.395], [1.118, 5.57, 19.692], [3.422, 3.863, 23.814], [8.411, 1.713, 14.762], [4.842, 3.832, 20.145], [8.67, 3.854, 23.812], [4.86, 3.864, 22.288], [8.675, 7.357, 23.819], [7.523, 2.105, 23.388], [9.963, 1.272, 15.873], [7.943, 8.167, 19.277], [2.771, 7.758, 15.092], [2.275, 2.112, 23.39], [4.576, 8.375, 16.091], [0.979, 3.862, 23.764], [8.997, 9.105, 22.001], [3.721, 0.255, 18.227], [8.802, 4.362, 16.428], [10.114, 7.357, 22.293], [10.11, 3.857, 22.289], [1.026, 9.1, 21.811], [7.526, 5.606, 23.391], [10.091, 0.733, 20.02], [6.306, 9.036, 19.66], [3.427, 7.364, 23.821], [1.098, 2.204, 19.63], [5.601, 6.759, 15.609], [2.78, 1.677, 16.961], [4.818, 0.331, 20.081], [6.274, 9.103, 21.807], [6.234, 7.357, 23.764], [0.432, 4.242, 16.926], [10.424, 2.218, 17.756], [6.229, 3.86, 23.762], [2.275, 5.612, 23.394], [2.23, 0.626, 19.394], [1.022, 2.106, 21.806], [4.805, 2.586, 15.125], [8.698, 1.564, 18.818], [6.273, 5.607, 21.806], [5.149, 9.168, 17.913], [1.023, 5.606, 21.808], [10.379, 3.822, 20.256], [8.504, 0.557, 17.109], [3.421, 0.363, 23.812], [8.995, 2.104, 21.998], [2.888, 6.21, 19.004], [0.984, 7.356, 23.769], [0.98, 0.362, 23.763], [1.806, 3.797, 18.536], [4.757, 5.62, 19.204], [5.152, 7.384, 20.16], [10.111, 0.356, 22.289], [5.592, 9.534, 15.022], [10.015, 8.997, 19.315], [2.504, 4.136, 15.752], [4.7, 4.389, 17.387], [0.449, 8.572, 17.24], [0.129, 3.026, 15.198], [6.504, 0.954, 15.73], [8.372, 5.883, 19.619], [5.143, 1.71, 17.785], [5.819, 4.376, 12.615], [6.912, 4.391, 14.617], [0.096, 8.017, 14.552], [6.891, 7.813, 13.813], [2.866, 9.538, 16.769], [3.793, 3.102, 16.469], [1.342, 8.828, 15.77], [0.628, 6.001, 15.877], [10.248, 5.523, 18.268], [6.56, 5.865, 18.233], [2.16, 5.731, 14.095]]}, "structure_after_r2SCAN": {"cell_angstrom": [10.5, 10.5, 29.0], "elements": "Si O O Si O O Si O O O O O O O O O O O Si Si O Si O O O O Si Si O O Si O O Si Si O Si O Si Si O O O O Si Si O O O O O O O Si Si O O O Si Si Si O O Si O O O Si O O O Si O Hf Hf O Hf O O O Hf O O Hf O O O O O O Hf Hf Hf O O O O Hf O Hf Hf O O Hf Hf O O Hf O Hf Hf O Hf O Hf O Hf O O O O O Hf O O Hf O O O Hf O O O O O O O O O O O Hf O Hf O Ca O O O O Ca Ca O Ca O O Ca O W W O O O Ca", "tags": "11011001011100100110111101100100010001010000011110010010001101101000101011122212211221222112121122221112122112222112111122112212112121122122111211111111111111111111", "positions_angstrom": [[3.935, 9.785, 11.406], [3.484, 6.561, 9.814], [6.627, 9.704, 5.323], [9.162, 1.855, 11.535], [10.079, 5.278, 13.879], [6.718, 4.893, 7.516], [4.509, 2.993, 8.23], [5.871, 2.948, 9.108], [7.6, 8.615, 7.614], [10.458, 0.95, 12.086], [7.1, 6.132, 12.252], [6.675, 9.634, 9.935], [5.556, 5.339, 5.179], [1.045, 4.351, 5.84], [3.932, 9.801, 9.788], [8.348, 3.036, 8.18], [1.243, 9.675, 5.454], [7.519, 4.623, 10.154], [0.54, 6.134, 10.801], [0.204, 8.68, 6.23], [3.795, 8.215, 11.845], [6.886, 10.198, 11.471], [2.647, 0.122, 11.993], [0.713, 7.382, 9.797], [4.457, 6.346, 7.299], [7.764, 1.077, 11.301], [3.366, 6.685, 11.442], [7.862, 9.688, 6.399], [9.864, 2.401, 6.143], [1.745, 6.442, 11.894], [4.021, 10.445, 8.339], [7.293, 3.114, 5.731], [2.915, 6.08, 5.206], [0.705, 3.114, 9.775], [3.371, 5.82, 8.362], [4.822, 3.277, 6.65], [7.117, 3.914, 8.76], [9.149, 9.083, 9.785], [1.555, 5.878, 6.096], [7.913, 6.051, 10.885], [3.652, 4.265, 8.779], [3.831, 10.454, 5.219], [1.917, 5.953, 7.677], [3.85, 1.557, 8.429], [6.113, 4.17, 6.178], [1.326, 0.677, 11.211], [7.471, 7.104, 9.742], [9.497, 6.141, 11.232], [5.305, -0.005, 11.917], [1.891, 1.73, 6.072], [5.171, 9.845, 7.358], [1.753, 2.109, 10.531], [8.015, 0.734, 6.888], [0.844, 2.901, 6.576], [10.188, 6.364, 15.068], [9.223, 9.119, 5.721], [2.683, 10.059, 7.504], [0.941, 3.118, 8.19], [0.189, 8.856, 9.413], [7.7, 8.613, 9.235], [2.395, 0.167, 6.017], [4.075, 5.601, 12.403], [7.593, 9.223, 12.472], [8.362, 2.306, 6.709], [1.019, 10.042, 10.102], [4.749, 7.971, 5.3], [0.517, 7.113, 5.838], [4.431, 6.442, 5.685], [0.889, 4.654, 10.246], [0.293, 8.938, 7.837], [9.766, 2.494, 10.166], [5.069, 9.499, 5.758], [1.162, 10.232, 15.246], [6.255, 1.824, 19.77], [7.394, 5.338, 16.391], [4.128, 8.811, 22.089], [5.245, 7.062, 22.378], [6.61, 0.06, 23.85], [10.695, 6.81, 20.328], [4.126, 5.316, 22.09], [5.243, 0.061, 22.376], [8.712, 6.748, 15.644], [8.779, 3.1, 12.473], [7.908, 8.805, 23.479], [4.128, 1.814, 22.088], [7.625, 0.133, 19.642], [9.378, 5.308, 22.09], [6.654, 1.806, 21.892], [9.052, 0.055, 23.901], [7.887, 2.79, 19.189], [9.065, 3.522, 14.389], [2.66, 8.81, 23.483], [1.432, 5.282, 19.774], [3.804, 3.563, 23.902], [8.683, 1.511, 14.782], [5.217, 3.53, 20.232], [9.052, 3.554, 23.9], [5.242, 3.564, 22.376], [9.057, 7.057, 23.907], [7.905, 1.805, 23.476], [10.244, 1.049, 15.883], [8.245, 7.845, 19.333], [3.063, 7.518, 15.172], [2.657, 1.812, 23.478], [4.859, 8.137, 16.168], [1.361, 3.562, 23.852], [9.379, 8.805, 22.089], [4.065, 0.003, 18.315], [9.078, 4.13, 16.472], [10.496, 7.057, 22.381], [10.492, 3.557, 22.377], [1.408, 8.8, 21.899], [7.908, 5.306, 23.479], [10.45, 0.449, 20.059], [6.624, 8.738, 19.741], [3.809, 7.064, 23.909], [1.425, 1.92, 19.689], [5.926, 6.565, 15.67], [3.104, 1.409, 17.046], [5.2, 0.036, 20.17], [6.656, 8.803, 21.895], [6.616, 7.057, 23.852], [0.714, 3.984, 16.987], [10.736, 1.942, 17.776], [6.611, 3.56, 23.85], [2.657, 5.312, 23.482], [2.644, 0.411, 19.541], [1.404, 1.805, 21.894], [5.106, 2.383, 15.22], [9.034, 1.249, 18.849], [6.655, 5.307, 21.894], [5.452, 8.882, 18.0], [1.405, 5.306, 21.896], [10.755, 3.534, 20.343], [8.788, 0.319, 17.107], [3.803, 0.063, 23.9], [9.377, 1.804, 22.086], [3.208, 5.921, 19.14], [1.366, 7.056, 23.857], [1.362, 0.062, 23.851], [2.116, 3.521, 18.562], [5.077, 5.318, 19.305], [5.507, 7.078, 20.248], [10.493, 0.056, 22.377], [5.869, 9.326, 15.128], [10.296, 8.687, 19.394], [2.783, 3.881, 15.747], [4.902, 4.139, 17.506], [0.718, 8.321, 17.301], [0.392, 2.809, 15.225], [6.789, 0.761, 15.794], [8.676, 5.567, 19.721], [5.48, 1.448, 17.881], [5.99, 4.346, 12.747], [7.184, 4.232, 14.683], [0.44, 7.764, 14.602], [7.213, 7.724, 13.901], [3.147, 9.278, 16.886], [4.045, 2.874, 16.536], [1.644, 8.6, 15.856], [0.906, 5.746, 15.957], [10.539, 5.228, 18.357], [6.864, 5.542, 18.306], [2.338, 5.542, 14.09]]}, "run_times": ["melt and quench of 2 cells with the learned potential PET-MAD, 64 runs (164 atoms): 2,000 to 4,723 s each on 4 vCPUs (AMD EPYC, Intel Xeon).", "r²SCAN relaxation, 128 runs (164 atoms): 108 to 701 s each on 16 vCPUs (AMD EPYC, Intel Xeon).", "HSE06 single point, 4 runs (164 atoms): 412 to 460 s each on 16 vCPUs (AMD EPYC)."]}